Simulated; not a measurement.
{"formula": "C2H10F4MoN2O2", "space_group": "P-1", "property": "electric field gradients and quadrupole couplings", "method": {"name": "r²SCAN+U+rVV10 (U = 2.7 eV on Mo)", "program": "dft", "known_error": "In our tests on 74 crystals, none a known magnet or with a U, 83 quadrupole couplings lay typically 10% from the measured ones, but small ones can be far off, and in four salts with nearly degenerate d orbitals Fe's Mössbauer splittings were mostly 1.6 to 3 times too large."}, "notes": ["The gradients are for atoms at rest. Vzz is the tensor's principal value of largest size. A coupling is the size of eQVzz/h, for the isotope's tabulated quadrupole moment Q (Stone, IAEA, INDC(NDS)-0833, 2021). A site's number counts its element's sites in the structure's order.", "Our tests had no ²H, and no ¹⁴N in a molecule. Where water or a CH₃, NH₃ or NH₄ group turns, a measured coupling is an average, and can be far smaller.", "The remaining notes are on the crystal's structure and ground state.", "In our tests on oxides, the gap in r²SCAN with a U missed measured ones by 0.5 eV on average, and was about as often too wide as too narrow."], "caution": "Some of these results are doubtful; see the notes after them.", "values": {"sites": {"N1": {"Vzz_1e21_V_per_m2": 2.56, "asymmetry": 0.21, "Vzz_axis": "towards a neighbouring C", "isotope": "14N", "quadrupole_coupling_size_MHz": 1.26, "highest_NQR_line_MHz": 1.02}, "N2": {"Vzz_1e21_V_per_m2": 2.33, "asymmetry": 0.29, "Vzz_axis": "towards a neighbouring C", "isotope": "14N", "quadrupole_coupling_size_MHz": 1.15, "highest_NQR_line_MHz": 0.948}, "H1": {"Vzz_1e21_V_per_m2": 2.66, "asymmetry": 0.07, "isotope": "2H", "quadrupole_coupling_size_MHz": 0.184, "highest_NQR_line_MHz": 0.141}, "H2": {"Vzz_1e21_V_per_m2": 2.45, "asymmetry": 0.04, "isotope": "2H", "quadrupole_coupling_size_MHz": 0.169, "highest_NQR_line_MHz": 0.129}, "H3": {"Vzz_1e21_V_per_m2": 2.72, "asymmetry": 0.08, "isotope": "2H", "quadrupole_coupling_size_MHz": 0.188, "highest_NQR_line_MHz": 0.145}, "H4": {"Vzz_1e21_V_per_m2": 2.63, "asymmetry": 0.02, "isotope": "2H", "quadrupole_coupling_size_MHz": 0.182, "highest_NQR_line_MHz": 0.137}, "H5": {"Vzz_1e21_V_per_m2": 2.99, "asymmetry": 0.02, "isotope": "2H", "quadrupole_coupling_size_MHz": 0.207, "highest_NQR_line_MHz": 0.156}, "H6": {"Vzz_1e21_V_per_m2": 2.66, "asymmetry": 0.05, "isotope": "2H", "quadrupole_coupling_size_MHz": 0.184, "highest_NQR_line_MHz": 0.14}, "H7": {"Vzz_1e21_V_per_m2": 2.77, "asymmetry": 0.02, "isotope": "2H", "quadrupole_coupling_size_MHz": 0.191, "highest_NQR_line_MHz": 0.144}, "H8": {"Vzz_1e21_V_per_m2": 2.62, "asymmetry": 0.05, "isotope": "2H", "quadrupole_coupling_size_MHz": 0.181, "highest_NQR_line_MHz": 0.138}, "H9": {"Vzz_1e21_V_per_m2": 2.65, "asymmetry": 0.02, "isotope": "2H", "quadrupole_coupling_size_MHz": 0.183, "highest_NQR_line_MHz": 0.139}, "H10": {"Vzz_1e21_V_per_m2": 2.65, "asymmetry": 0.06, "isotope": "2H", "quadrupole_coupling_size_MHz": 0.183, "highest_NQR_line_MHz": 0.14}, "Mo": {"Vzz_1e21_V_per_m2": -10.3, "asymmetry": 0.86, "isotope": "95Mo", "quadrupole_coupling_size_MHz": 5.5, "highest_NQR_line_MHz": 1.49}, "C1": {"Vzz_1e21_V_per_m2": 3.59, "asymmetry": 0.34}, "C2": {"Vzz_1e21_V_per_m2": 3.73, "asymmetry": 0.35}, "O1": {"Vzz_1e21_V_per_m2": 4.83, "asymmetry": 0.34, "isotope": "17O", "quadrupole_coupling_size_MHz": 2.99, "highest_NQR_line_MHz": 0.877}, "O2": {"Vzz_1e21_V_per_m2": 5.2, "asymmetry": 0.39, "isotope": "17O", "quadrupole_coupling_size_MHz": 3.22, "highest_NQR_line_MHz": 0.94}, "F1": {"Vzz_1e21_V_per_m2": 5.33, "asymmetry": 0.52}, "F2": {"Vzz_1e21_V_per_m2": 8.53, "asymmetry": 0.26}, "F3": {"Vzz_1e21_V_per_m2": 4.83, "asymmetry": 0.26}, "F4": {"Vzz_1e21_V_per_m2": 8.54, "asymmetry": 0.05}}}, "structure": {"cell": {"a": 5.76, "b": 7.662, "c": 8.447, "alpha": 95.13, "beta": 90.33, "gamma": 99.22}, "sites": [["N", "2i", 0.1105, 0.2521, 0.3543], ["N", "2i", 0.2331, 0.5832, 0.8313], ["H", "2i", 0.0234, 0.8844, 0.8622], ["H", "2i", 0.0518, 0.3065, 0.461], ["H", "2i", 0.1475, 0.9732, 0.6902], ["H", "2i", 0.1242, 0.4879, 0.7589], ["H", "2i", 0.1524, 0.6067, 0.9371], ["H", "2i", 0.1991, 0.3539, 0.2948], ["H", "2i", 0.2242, 0.1667, 0.3792], ["H", "2i", 0.3579, 0.7162, 0.6355], ["H", "2i", 0.3867, 0.5357, 0.8551], ["H", "2i", 0.4336, 0.8354, 0.8248], ["Mo", "2i", 0.3484, 0.7616, 0.2527], ["C", "2i", 0.0888, 0.8505, 0.7444], ["C", "2i", 0.2939, 0.7509, 0.7535], ["O", "2i", 0.3166, 0.9532, 0.366], ["O", "2i", 0.4542, 0.1714, 0.887], ["F", "2i", 0.0847, 0.6188, 0.3819], ["F", "2i", 0.0777, 0.7491, 0.1128], ["F", "2i", 0.3202, 0.4965, 0.1536], ["F", "2i", 0.4442, 0.3233, 0.606]], "relaxed_in": "r²SCAN+U+rVV10 (U = 2.7 eV on Mo)", "starting_structure": "a measured one from the Crystallography Open Database"}, "ground_state": {"method": "r²SCAN+U+rVV10", "program": "dft", "energy_above_hull_meV_per_atom": 95, "magnetic_order": "none"}, "notes_on_the_results": {"notes": ["By Löwdin's projections, N1's p orbital along the axis of Vzz holds 1.27 electrons, and the two across it 1.42 each on average; N2's p orbital along the axis of Vzz holds 1.27 electrons, and the two across it 1.41 each on average. These counts move charge from anions to cations, so they compare only between sites with like neighbours, and to about 0.03 electron. In our tests an imbalance of under 0.2 electron followed the gradient poorly.", "Where the asymmetry is near 1, Vzz's sign and axis say little."]}, "run_times": {"this_property": ["r²SCAN+U+rVV10 single point with electric field gradients (42 atoms, 112 k-points): 34 s on 16 vCPUs (Intel Xeon).", "r²SCAN+U+rVV10 single point (42 atoms, 112 k-points): 62 s on 16 vCPUs (Intel Xeon).", "Together these used 26 vCPU-minutes."]}}